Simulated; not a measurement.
{"formula": "MgAu2Al", "space_group": "P4/mmm", "property": "optical response and colour of a metal", "method": {"name": "r²SCAN", "program": "dft", "known_error": "In our tests on 21 metals, its reflectance near 633 nm missed the measured one by 4 percentage points in the median, but by 19 to 28 in copper, TiN and AuAl₂, and in an earlier test by 38 in VN."}, "notes": ["The spectrum is that of independent particles, without local fields or spin–orbit coupling. The free electrons' damping isn't calculated, but taken as 0.1 eV. The transitions between bands are smeared by 0.1 eV, and their lifetimes, which would smooth peaks and dips, are left out.", "A reflectance is a flat surface's at normal incidence, and the colour is that of its mirror reflection in daylight. They and ε are means over polarisations. The film is free-standing and has that mean ε, and the sunlight is AM1.5G. The sphere is far smaller than the wavelength, and a value for a range is a mean over photon energy.", "r²SCAN puts the filled d bands of Au too high, so any transitions from them begin too low, in a true metal by some tenths of an eV.", "The lowest plasmon is taken as the first energy at which ε₁ rises through zero with an ε₂ under 2, or under 5 if that zero is sharp. The strongest peak of energy loss can lie far higher. Over 8 eV ε₁ often grazes zero, so the plasmon can be many eV wide, and another zero could have counted. Its energy hasn't been tested against measurement."], "caution": "The crystal's structure or ground state is in some doubt; see the notes after the results.", "structure": {"cell": {"a": 4.501, "c": 3.283}, "sites": [["Mg", "1a", 0, 0, 0], ["Au", "2e", 0, 0.5, 0.5], ["Al", "1c", 0.5, 0.5, 0]], "relaxed_in": "r²SCAN", "starting_structure": "a calculated one from the Alexandria database"}, "values": {"unscreened_plasma_energy_of_free_electrons_eV": 8.5, "least_unscreened_plasma_energy_over_polarisations_eV": 8.29, "polarisation_of_plasmon_and_onset": "none, as they are those of the mean ε", "lowest_plasmon_eV": 12.52, "interband_onset_eV": null, "reflectance_percent": {"450 nm": 84, "550 nm": 83, "633 nm": 80, "650 nm": 80}, "permittivity_at_633_nm": {"ε1": -28, "ε2": 24}, "interband_ε2": {"0.5 eV": 24, "0.75 eV": 26, "1 eV": 34, "1.25 eV": 45, "1.5 eV": 36, "2 eV": 22, "3 eV": 5.0, "5 eV": 2.4}, "plasmonic_quality_−ε1/ε2_at_633_nm": 1.2, "colour_CIELAB": {"L*": 93, "a*": -1, "b*": -1, "C*": 2}, "sunlight_absorbed_by_an_opaque_piece_percent": 18, "daylight_through_a_10_nm_film_percent": 16, "width_of_hyperbolic_range_eV": 0.0, "absorption_of_a_small_sphere_in_water_um2_per_um3": {"400 to 700 nm": 7.9, "700 to 1350 nm": 2.3}, "mean_interband_ε2_from_800_to_2500_nm": 34}, "ground_state": {"method": "r²SCAN", "program": "dft", "energy_above_hull_meV_per_atom": 57, "magnetic_order": "none"}, "notes_on_the_results": {"notes": ["The free electrons' plasma energy is 8.50 eV (8.3 across c and 8.9 along c). The mean ε₁ first rises through zero at 6.09 eV, but with an ε₂ of 3.0 that is too damped to count as a plasmon. With such a loss a zero counts only if its width is under a fifth of its energy, and this one's width is 3.04 eV. The lowest zero that is sharp, or has little loss, is the plasmon at 12.52 eV.", "Up to 8 eV, the mean ε₂ of the transitions between bands has local peaks of 45 at 1.2 eV and 3.7 at 6.4 eV. It is already over 1 at 0.3 eV, the lowest energy that is looked at, so no onset is given. A clear window, in which it stays under 1 just above the plasmon, is looked for only where the plasmon lies under 5 eV.", "At 633 nm, depending on the polarisation, it reflects 79% across c and 82% along c, a contrast of 2 points by the unrounded values.", "Between 0.5 and 5 eV, a small sphere of it in water absorbs with its most prominent peak at 4.52 eV, where its cross-section for each volume is 187 μm² per μm³ and ε is −3.3 + 2.5i for the polarisation that absorbs most. The sphere's plasmon needs ε₁ near −3.5 and a small ε₂.", "From 5.86 eV to 6.42 eV, ε₁ is negative for one polarisation and positive for another, and that is the widest of several such stretches. But to count as hyperbolic it has to be larger in size than ε₂ in both, and no such range is 0.05 eV wide. Within that stretch it comes nearest at 6.03 eV, where ε is −0.38 + 2.9i across c and 0.40 + 2.9i along c.", "The remaining notes are on the crystal's structure and ground state.", "The crystal lies 57 meV per atom above another structure of this formula, one built by analogy with a form of MgAu₂Ga, in space group P6_3/mmc."]}, "run_times": {"this_property": ["r²SCAN single point with independent-particle optics (4 atoms, 882 k-points, 441-point k-mesh for the optics, 49 bands, k·p interpolation between the k-points): 24 s on 4 vCPUs (AMD EPYC)."]}}